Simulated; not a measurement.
{"fragment": "N", "formula": "N", "covered_by": "Si*, 18 in the cell, or 15.4 a nm²", "face": "CoSi(100)", "about": "Part of a network of reactions for the thermal atomic layer deposition of CoSi on itself. The slab was cut from the crystal at rev-vdW-DF2's lattice (a = 4.419 Å), and is 7.5 Å thick, with its lowest 50% of atoms held and Co and Si outermost. In rev-vdW-DF2 it had the lowest surface energy, by only 1 to 3%, of 29 endings of 6 low-index faces that aren't polar, each in its smallest cell, at chemical potentials midway between those of the film's equilibria with its two neighbouring solids. In rev-vdW-DF2's tests of this slab with Cl, CO and an adatom, a finer k-mesh than the energies' moved an energy of adsorption by up to 0.008 eV (0.5%), a wider cell (where the site was the same) by 0.005 eV (0.3%), and more held layers by 0.01 eV (0.7%), where the percentages are of those energies' mean size. The clean slab has no moment in rev-vdW-DF2, but r²SCAN+rVV10 has a magnetic state that is 20 meV an atom lower, which isn't used.", "method": "Plane-wave PAW DFT in our DFT code. rev-vdW-DF2 made the structures and vibrations, from starts that learned potentials proposed, and r²SCAN+rVV10, optB88-vdW and RPBE are single points on those structures. optB88-vdW is close kin to rev-vdW-DF2, so their agreement shows little. RPBE has no dispersion, so it binds large fragments too weakly, to the slab and to each other. A star marks what is adsorbed. Energies are electronic, with no zero-point energy unless they say so. PET-MAD ran with D3 dispersion. The slab is Co48Si48, with its lowest 48 atoms held, in a cell of 1.17 nm² by 22.5 Å, with a dipole correction. Its k-mesh is 2×2 shifted for structures and 3×3 for energies, which are extrapolated from a Gaussian smearing of 0.2 eV. Each energy had a search for lower electronic states. rev-vdW-DF2's also tested for a magnet, and the other methods have spin only where it found one. In a bond or a structure the slab's atoms are marked (s) and the layer's (l), and z is from the slab's highest atom under the layer alone. Atoms count as bonded within 1.22 times the sum of their covalent radii plus 0.1 Å, and hollows of different stacking aren't told apart. Wavenumbers are with the slab held still, so by the reduced mass the stretch of a bond to one of its atoms is too low, by up to about half where that atom is much the lighter. The layer is held still too, so the stretch of a heavy atom's bond to one of its light atoms can be several times too low. The layer serves as the surface. Its atoms stay near their places in the lowest arrangement found in which all touch the slab, and none of the slab's moves by over about 1.8 Å. Each energy is taken against that layer alone. Whatever the equation names is added to the whole layer. Whether such a layer would form, or last at a process's temperature, isn't tested here.", "the_layer_alone_in_rev-vdW-DF2": {"copies_by_their_bonds": {"Si to 1 Co and 1 Si": 10, "Si to 1 Co and 2 Si": 2, "Si to 2 Co and 2 Si": 2, "Si to 2 Co and 3 Si": 2, "Si to 2 Co and 1 Si": 1, "Si to 1 Co": 1}, "contacts_of_bonding_length_between_copies": {"Si–Si": 27}}, "known_errors": ["Against 9 binding energies of H, O and small molecules on Ru, Rh and Ir, derived from measurements, the mean absolute error was 0.33 eV (29% of the mean size) in rev-vdW-DF2, 0.49 (43%) in r²SCAN+rVV10, 0.33 (29%) in optB88-vdW and 0.29 (25%) in RPBE. In rev-vdW-DF2, all of them were too strong. RPBE's error is mostly that of NH₃ and two alkanes, which it binds too weakly or not at all. In rev-vdW-DF2, 7 differences between them of over 0.2 eV (0.61 on average) were 25% off, and 100% had the right sign. So rev-vdW-DF2 missed our pass mark (0.2 eV and 25%, with differences under 50% off and 85% right in sign). Trends between faces are barely tested. No measured case had a halogen, a precursor or a large ligand, or was on Mo or a compound.", "That check is of clean faces. Among spectators only two values were checked, water's binding among O on Ru and CO's barrier to burning among O on Rh (with 0.44 of a layer, against the measured 0.5), and the mean absolute error was 0.18 eV (20% of the mean size) in rev-vdW-DF2, 0.33 (37%) in r²SCAN+rVV10, 0.18 (21%) in optB88-vdW and 0.27 (30%) in RPBE. These are too few for a pass.", "A lower arrangement may exist. A fragment that is no step's reactant has seldom had such a start.", "Of 161 random states and tops on covered faces, a search twice as long from another seed found one lower by over 0.1 eV for 29 (18%), by 1.12 eV at most, and only a higher one for 25. It found one for 1 of the 2 that had none.", "In 14 random cases with no spin in the narrower cells, VASP's r²SCAN+rVV10 gave the saddles' heights over their two ends within 0.008 eV of this program's on average (1.0% of their mean size), and 0.04 eV at worst."], "search": "The learned potential PET-MAD relaxed 32 starts. Another learned potential relaxed the lowest again, with more starts. DFT relaxed 3 of the proposed structures.", "reaction": "NH3(g) → N* + 1.5 H2(g)", "its_energy_eV": {"covered": {"rev-vdW-DF2": -0.52, "r²SCAN+rVV10": -0.63, "optB88-vdW": -0.66, "RPBE": -0.06, "range": "0.60 eV, 128% of their mean size (0.14 eV without RPBE)", "signs": "agree"}, "clean": {"rev-vdW-DF2": 0.79, "r²SCAN+rVV10": 0.77, "optB88-vdW": 0.69, "RPBE": 1.18}}, "rise_from_the_clean_face_eV": {"rev-vdW-DF2": -1.3, "r²SCAN+rVV10": -1.4, "optB88-vdW": -1.35, "RPBE": -1.23, "range": "0.17 eV, 13% of their mean size (0.10 eV without RPBE)", "signs": "agree"}, "in_rev-vdW-DF2": {"bonded": "N to 3 Si", "bonded_on_the_clean_face": "N to 1 Co and 2 Si", "bonds_to_the_slab_Å": {"N1–Si(l)": [1.77, 1.79, 1.82]}, "bader_charge_e": -2.25, "work_function_eV": {"the_layer_alone": 4.58, "with_it": 4.62}, "wavenumbers_cm-1": "404 616 630", "structure_Å": "N1 0.00 0.00 2.38; Si(l) 0.03 -1.71 1.91; Si(l) -1.41 0.70 1.48; Si(l) 1.69 0.51 2.06"}, "doubts": ["Some of these results are doubtful; see the notes after them."], "notes_on_the_results": {"doubts": ["N* moves distant atoms of the slab or the layer by up to 0.65 Å, so its energy may include a change of the face itself.", "N* on the clean face has a moment, but r²SCAN+rVV10 would make the whole slab a magnet. So that method ran without spin, and its energy includes rev-vdW-DF2's change with spin, of -0.01 eV."]}, "run_times": ["a search for a fragment's layers with the learned potential PET-MAD (120 atoms): 4,148 s on 16 vCPUs (AMD EPYC).", "anneals by molecular dynamics, and relaxations with a learned potential, and not DFT (114 atoms): 152 s on one shared H100.", "relaxations with a learned potential, and not DFT, 2 runs (114 to 115 atoms): 2 to 6 s each on one shared H100.", "rev-vdW-DF2 relaxation of a slab in our DFT code, 8 runs (114 to 115 atoms): 94 to 564 s each on 16 vCPUs (AMD EPYC, Intel Xeon).", "rev-vdW-DF2 single point on a slab in our DFT code, with a search for lower electronic states, 3 runs (114 to 115 atoms): 47 to 589 s each on 16 vCPUs (AMD EPYC).", "a search for a fragment's poses with the learned potential PET-MAD (115 atoms): 147 s on 16 vCPUs (AMD EPYC).", "r²SCAN+rVV10 single point on a slab in our DFT code, with a search for lower electronic states, 2 runs (114 to 115 atoms): 181 to 259 s each on 16 vCPUs (AMD EPYC).", "optB88-vdW single point on a slab in our DFT code, with a search for lower electronic states, 2 runs (114 to 115 atoms): 76 to 122 s each on 16 vCPUs (AMD EPYC, Intel Xeon).", "RPBE single point on a slab in our DFT code, with a search for lower electronic states, 2 runs (114 to 115 atoms): 58 to 116 s each on 16 vCPUs (AMD EPYC, Intel Xeon).", "rev-vdW-DF2 force constants of an adsorbate by finite differences in our DFT code (115 atoms): 99 s on 16 vCPUs (AMD EPYC)."]}